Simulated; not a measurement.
{"formula": "LaC2", "space_group": "I4/mmm", "property": "relaxed structure and ground state", "method": {"name": "r²SCAN+D3", "program": "dft", "in_general": "The crystal is relaxed with density functional theory in a plane-wave PAW code, using r²SCAN+D3, with spin. That is r²SCAN, a meta-GGA functional, with the D3(BJ) correction for dispersion forces. DFT starts from a learned potential's guess (PET-MAD or PET-OMat) where that lies near the starting structure, and from the starting structure too where the guess goes far. A few collinear magnetic orders are tried wherever a moment survives, and the relaxation keeps the starting symmetry unless such an order lowers it. All this is at 0 K, for perfectly ordered crystals, without zero-point energy, spin–orbit coupling or a Hubbard U. D3 adds an attraction between pairs of atoms, whose strength goes by their elements and their numbers of neighbours. It is used with Becke–Johnson damping and without its three-body term. D4 has one, but its pair terms differ too, since they depend on charges and have other fitted numbers. In the binding between layers, chains or molecules, that difference outweighed the triples in about half of 38 crystals that we compared. For some elements the pairs' strength can change abruptly with the number of neighbours, which put steps of up to 75 meV per atom in the energies of their measured crystals as we scaled the cells. Such steps turned up with Cr, Mn, Fe, Co, Ni, Ge, Mo, Tc, Ru, Pd, In, Sn, W, Re, Tl and Pb, though seldom with some of them."}, "values": {"volume_Å3_per_atom": 16.93, "density_g_per_cm3": 5.33, "formation_energy_eV_per_atom": -0.319, "band_gap_eV": 0.0, "magnetic_order": "none"}, "structure": {"cell": {"a": 3.935, "c": 6.561}, "sites": [["La", "2a", 0, 0, 0], ["C", "4e", 0, 0, 0.4019]], "relaxed_in": "r²SCAN+D3", "starting_structure": "a measured one from the Crystallography Open Database", "before_relaxation": {"space_group": "I4/mmm", "cell": {"a": 3.934, "c": 6.572}, "sites": [["La", "2a", 0, 0, 0], ["C", "4e", 0, 0, 0.403]]}}, "measured": ["Measured at an unlisted temperature: a = 3.934 Å and c = 6.572 Å (Atoji et al., Journal of the American Chemical Society 80, 1804, 1958; COD 4124622). The relaxed volume is 0.1% smaller. In the measured cell, the relaxed fractional coordinates put every atom within 0.01 Å of its measured place."], "notes_on_the_results": {"notes": ["Relaxed LaC₂: space group I4/mmm, 3 atoms in the primitive cell, 16.93 Å³ per atom, 5.33 g/cm³", "Neighbours: La has 10 C (2 at 2.64 and 8 at 2.86 Å) and 4 La at 3.93 Å. C has 1 C at 1.29 Å and 5 La (1 at 2.64 and 4 at 2.86 Å).", "Formation energy: −0.319 eV per atom, from double hcp La (space group P6_3/mmc) and graphite (space group P6_3/mmc).", "Magnetism: no moments. No lower state came from starting with parallel spins.", "Band gap (r²SCAN+D3): none, so it is a metal. The density of states at the Fermi level, averaged over about 0.1 eV, is 0.33 per eV per atom."]}, "run_times": {"this_calculation": ["r²SCAN+D3 single point, 4 runs (3 atoms): from 3 s (200 k-points, spin-polarised) to 6 s (600 k-points, spin-polarised, light settings) on 4 vCPUs, summing to 19 s.", "r²SCAN+D3 relaxation (3 atoms, 800 k-points, 6 steps): 6 s on 4 vCPUs (Intel Xeon).", "r²SCAN+D3 relaxation (3 atoms, 4,500 k-points, 5 steps): 6 s on 16 vCPUs (AMD EPYC).", "r²SCAN+D3 single point with band energies (3 atoms, 800 k-points, bands at 349 k-points): 5 s on 4 vCPUs (AMD EPYC).", "s-dftd3, D3 dispersion energies at several volumes (3 atoms): 1 s on 4 vCPUs (Intel Xeon).", "Together these used 3.7 vCPU-minutes."]}}